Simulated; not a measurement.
{"formula": "Hg3Se2Br2", "space_group": "C2/m", "property": "relaxed structure and ground state", "method": {"name": "PBEsol", "program": "dft", "in_general": "The crystal is relaxed with density functional theory in a plane-wave PAW code, using PBEsol, a GGA functional, with spin. DFT starts from a learned potential's guess (PET-MAD or PET-OMat) where that lies near the starting structure, and from the starting structure too where the guess goes far. A few collinear magnetic orders are tried wherever a moment survives, and the relaxation keeps the starting symmetry unless such an order lowers it. All this is at 0 K, for perfectly ordered crystals, without zero-point energy, spin–orbit coupling, a Hubbard U or long-range dispersion forces."}, "values": {"volume_Å3_per_atom": 28.85, "density_g_per_cm3": 7.56, "formation_energy_eV_per_atom": -0.355, "band_gap_eV": 1.28, "least_direct_gap_eV": 1.39, "magnetic_order": "none"}, "structure": {"cell": {"a": 17.35, "b": 9.355, "c": 9.956, "beta": 90.84}, "sites": [["Hg", "4e", 0.25, 0.25, 0], ["Hg", "4g", 0, 0.2478, 0], ["Hg", "4i", 0.231, 0, 0.2851], ["Hg", "4i", 0.4748, 0, 0.7176], ["Hg", "8j", 0.122, 0.2154, 0.7062], ["Se", "8j", 0.0216, 0.2336, 0.2509], ["Se", "8j", 0.2336, 0.2661, 0.2514], ["Br", "4i", 0.1191, 0, 0.5047], ["Br", "4i", 0.127, 0, 0.971], ["Br", "4i", 0.3789, 0, 0.4671], ["Br", "4i", 0.3767, 0, 0.0237]], "relaxed_in": "PBEsol", "starting_structure": "a measured one from the Crystallography Open Database", "before_relaxation": {"space_group": "C2/m", "cell": {"a": 17.529, "b": 9.408, "c": 9.775, "beta": 90.49}, "sites": [["Hg", "4e", 0.25, 0.25, 0], ["Hg", "4g", 0, 0.2354, 0], ["Hg", "4i", 0.227, 0, 0.2855], ["Hg", "4i", 0.4751, 0, 0.7295], ["Hg", "8j", 0.124, 0.2236, 0.7012], ["Se", "8j", 0.0182, 0.2355, 0.2549], ["Se", "8j", 0.2347, 0.264, 0.254], ["Br", "4i", 0.1176, 0, 0.51], ["Br", "4i", 0.1259, 0, 0.9776], ["Br", "4i", 0.3757, 0, 0.4783], ["Br", "4i", 0.3769, 0, 0.025]]}}, "measured": ["Measured at an unlisted temperature: a = 17.529 Å, b = 9.408 Å, c = 9.775 Å and β = 90.49° (Journal of Alloys and Compounds 365, 121, 2004; COD 1532891). The relaxed volume is 0.2% larger. In the measured cell, the relaxed fractional coordinates put every atom within 0.13 Å of its measured place."], "notes_on_the_results": {"notes": ["Relaxed Hg₃Se₂Br₂: space group C2/m, 28 atoms in the primitive cell, 28.85 Å³ per atom, 7.56 g/cm³", "Neighbours: Hg1 and Hg2 have 2 Se at 2.52 to 2.53 Å (174 to 180° apart) and 4 Br at 3.18 to 3.22 Å. Hg3 has 2 Se at 2.51 Å (165° apart) and 4 Br (2 at 2.95 to 3.12 and 2 at 3.59 to 3.65 Å). Hg4 has 2 Se at 2.51 Å (165° apart) and 4 Br at 2.98 to 3.62 Å. Hg5 has 2 Se at 2.54 Å (159° apart), 4 Br (3 at 2.84 to 3.32 and 1 at 3.78 Å) and 4 Hg (1 at 3.65, 1 at 3.66 and 2 at 3.69 Å). Se1 and Se2 have 3 Hg at 2.51 to 2.54 Å. Br1 has 3 Hg (2 at 2.84 and 1 at 2.95 Å). Br2 has 7 Hg at 3.18 to 3.59 Å. Br3 has 5 Hg at 2.98 to 3.17 Å. Br4 has 9 Hg at 3.20 to 3.78 Å.", "Formation energy: −0.355 eV per atom, from solid Hg (space group R-3m), trigonal Se (space group P3_121) and solid Br₂ (space group Cmce).", "Magnetism: no moments survive from a start with parallel spins.", "Band gap (PBEsol): 1.28 eV, indirect, from the zone-boundary point k = (1, 0, 0) to Γ. The least direct gap is 1.39 eV, at Γ. Here k is in the reciprocal axes of the conventional cell."]}, "run_times": {"this_calculation": ["PBEsol single point (28 atoms, 18 k-points, spin-polarised): 29 s on 16 vCPUs (AMD EPYC).", "PBEsol relaxation, 2 runs (28 atoms): 14 s (50 k-points, 2 steps) and 38 s (18 k-points, 10 steps) on 16 vCPUs.", "PBEsol single point with band energies, 2 runs (28 atoms, 18 k-points): 11 s (bands at 10 k-points) and 20 s (bands at 51 k-points) on 16 vCPUs (AMD EPYC).", "Together these used 30 vCPU-minutes."]}}